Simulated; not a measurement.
{"property": "formation energy and charge levels of a defect in a 2D semiconductor or insulator", "host": "monolayer MoS₂ (2H)", "formula": "MoS2", "defect": "vanadium (V) on a site of Mo beside O on a site of S", "symbol": "V_Mo–O_S", "series": ["Atoms on a site of Mo, beside O on a site of S, in monolayer MoS₂, with what is put in changing", "Monolayers with V on the site of a cation beside O on the site of an anion, with the host changing"], "method": "Plane-wave PAW DFT in our DFT code, on a free-standing monolayer that repeats only in its plane, with no symmetry and no vibrations. r²SCAN+rVV10 made 69 rough relaxations in a cell of 48 sites at one k-point, from different sites, remade bonds, random moves and net spins, and from the lowest neutral shapes among 120 relaxations in the learned potential PET-MAD and in another. r²SCAN+rVV10 relaxed the lowest few at each charge in the main cell of 108 sites at Γ, and HSE06, which has no dispersion here, relaxed the lowest few of those, and each charge's shape at the next. r²SCAN+rVV10 also tried HSE06's lowest. rev-vdW-DF2 relaxed only r²SCAN+rVV10's lowest, or failing that HSE06's. Each of these three functionals has its own lattice, which is held. Forces were brought under 0.025 eV/Å. The charges from −2 to +2 were tried. The screened hybrid is a single point on HSE06's structure. It is r²SCAN with a share of exact exchange that follows the sheet's calculated screening, from 6% at short range to 100% at long range. Spin–orbit coupling is only in the values that name it, which are single points with any moment along the normal. Each listed charge's lowest state in the main cell was tested by our DFT code's search for lower electronic states. A charged cell is corrected to a lone defect by our own form of the dielectric-slab correction (after Komsa and others, Phys. Rev. X 4, 031044), with r²SCAN+rVV10's static polarisabilities and the far atoms' potentials. The large cell has 243 sites.", "lab_check_and_known_error": "This kind missed its lab check for levels, sites and ionisation energies, and passed it for the type of doping. The levels were measured by tunnelling in Mo and W dichalcogenides on substrates, while these sheets are free, and are themselves uncertain by 0.1 to 0.35 eV. With spin–orbit shifts added, HSE06's one-electron levels missed 21 measured depths by 0.30 eV on average (14% of the gap, against a mark of 10%), mostly by being shallower, and ordered 87% of clearly different pairs rightly. Its charge transition levels missed 12 by 0.29 eV (15%), the screened hybrid's by 0.27 (14%), and both ordered only 55% rightly. HSE06 had the measured type of doping in 24 of 26 cases, and the site, shape or spin in 10 of 14, some of them measured on thicker crystals, and two hosts' ionisation energies missed by 3% on average. Before doubtful measurements were set aside those were 25 of 29, 10 of 15 and, for three hosts, 6%. No formation energy was checked against a measurement. In r²SCAN+rVV10, and mostly in Mo and W dichalcogenides, a cell about twice as large moved formation energies and levels by 0.02 eV on average (under 1% of the mean energy or gap), though a shallow carrier's can move by 0.2. In that functional VASP repeated 49 formation energies to 0.02 eV on average (0.7% of their mean size), and 99 levels to under 0.01 eV (0.3% of the gap). In 59 cases from across this kind, a search with three times the starts found an HSE06 state that was over 0.1 eV lower (4% of a typical gap) at 10 of 195 charges, by up to 0.85 eV, though at none in a Mo or W dichalcogenide.", "definitions": "A defect counts as named while its guests stay near their sites and no other atom leaves its own by most of a bond. Other defects of the same atoms, such as swaps, weren't searched in full. Charge transition levels are thermodynamic, between the lowest shapes and spins found at each charge, and include the weakly screened energy of charging a sheet in vacuum. Of the band gaps, only the screened hybrid's and G₀W₀'s have that energy too, so a level just beyond another method's edge (a negative depth) can be inside a free sheet's gap. The screened hybrid's depths can be a few tenths of an eV too large, as its gap is mostly wider than G₀W₀'s and lacks spin–orbit coupling. A substrate or a dielectric would narrow the gap, and make donors and acceptors shallower. A carrier spreads over the cell if its mean weight on the outer half of the atoms is over 60% of that on all. A charge that is only such a carrier isn't counted, and a method that doesn't hold a charge has no value for its levels. A defect that is positive at mid-gap acts as a donor, and one that is negative as an acceptor, while a neutral one may still be a deep trap. There two charges are given where a level lies within 0.1 eV, and a neutral defect's spread carrier counts as given up. The screening length is 2π times the in-plane polarisability. One-electron levels are Kohn–Sham eigenvalues above that method's valence band, aligned by the far atoms with no charge correction. They're among the ten bands on either side of the last filled one, less those that spread over the cell. Without spin or spin–orbit coupling each holds two electrons. HSE06's solid reservoirs have r²SCAN+rVV10's cells, which are scaled to its own minimum unless they hold layers, chains or molecules. In a limit that is rich in one of the host's elements, the monolayer sets the other's, and no further compound is considered. A method in which the monolayer is unstable against its elements has no such limits. Heights count from the bent sheet, and nearest atoms are in Å from the defect's middle, with z along the normal. Moments are Hirshfeld's. A small v is a vacancy.", "notes": ["HSE06 suits metals poorly, so its formation energies that rest on metallic vanadium are less sure, though the levels don't rest on that. In HSE06, r²SCAN+rVV10 and rev-vdW-DF2 that metal has a cohesion of about 3.5, 4.9 and 5.6 eV an atom.", "V_Mo–O_S(+1) is counted, in r²SCAN+rVV10 and the runs that start from it, with a net spin of 0 μB.", "V_Mo–O_S(+1) has another spin within 0.05 eV in HSE06, so its spin is undecided.", "At the charge +2, HSE06 didn't hold a further hole at the defect.", "At the charge -2, r²SCAN+rVV10 didn't hold a further electron at the defect.", "In the screened hybrid the charge +1 is stable over less than 0.15 eV, which is within the method's error."], "host_values": {"lattice_constants_Å": {"HSE06": [3.15], "r²SCAN+rVV10": [3.172], "rev-vdW-DF2": [3.17]}, "bonds_in_HSE06_Å": {"Mo–S": [2.39]}, "band_gap_eV": {"HSE06": 2.22, "screened hybrid": 2.75, "r²SCAN+rVV10": 1.77, "rev-vdW-DF2": 1.73, "r²SCAN+rVV10 with spin–orbit coupling": 1.73, "G₀W₀ from r²SCAN, on HSE06's structure": 2.49}, "valence_band_from_the_vacuum_eV": {"HSE06": -6.38, "screened hybrid": -6.66, "r²SCAN+rVV10": -6.16, "rev-vdW-DF2": -6.16, "r²SCAN+rVV10 with spin–orbit coupling": -6.12}, "static_screening_length_in_r²SCAN+rVV10_Å": 42.2, "formation_energy_eV_per_formula_unit": {"HSE06": -2.92, "r²SCAN+rVV10": -2.78, "rev-vdW-DF2": -2.68}}, "formation_energy_when_neutral_eV": {"from non-magnetic bcc V, O₂ gas, bcc Mo and α-S": {"HSE06": -0.96, "r²SCAN+rVV10": -1.33, "rev-vdW-DF2": -1.25, "r²SCAN+rVV10 in the large cell": -1.34}, "on the two limits": "They are lower bounds, since a guest's own compounds with the host's elements may form first, which can raise them by several eV.", "Mo-rich, with V from non-magnetic bcc V and O from O₂ gas": {"HSE06": -2.42, "r²SCAN+rVV10": -2.72, "rev-vdW-DF2": -2.59}, "S-rich, with V from non-magnetic bcc V and O from O₂ gas": {"HSE06": -3.88, "r²SCAN+rVV10": -4.1, "rev-vdW-DF2": -3.93}}, "energy_to_part_it_into_its_two_neutral_defects_eV": {"HSE06": 0.22, "r²SCAN+rVV10": 0.2, "rev-vdW-DF2": 0.2}, "charge_with_the_Fermi_level_at_mid_gap": {"HSE06": "-1", "screened hybrid": "-1", "r²SCAN+rVV10": "-1", "rev-vdW-DF2": "-1"}, "charges_stable_within_the_gap": {"HSE06": [0, -1], "screened hybrid": [1, 0, -1]}, "charge_transition_levels": [{"transition": "(+1/0)", "caution": "Some of these results are doubtful; see the notes after them.", "from_the_vacuum_eV": {"HSE06": -6.53, "screened hybrid": -6.52, "r²SCAN+rVV10": -6.39, "rev-vdW-DF2": -6.4, "r²SCAN+rVV10 with spin–orbit coupling": -6.38, "r²SCAN+rVV10 in the large cell": -6.4}, "above_the_valence_band_eV": {"HSE06": -0.16, "screened hybrid": 0.14, "r²SCAN+rVV10": -0.23, "rev-vdW-DF2": -0.24, "r²SCAN+rVV10 with spin–orbit coupling": -0.26, "r²SCAN+rVV10 in the large cell": -0.24}, "below_the_conduction_band_eV": {"HSE06": 2.38, "screened hybrid": 2.62, "r²SCAN+rVV10": 2.0, "rev-vdW-DF2": 1.96, "r²SCAN+rVV10 with spin–orbit coupling": 1.99, "r²SCAN+rVV10 in the large cell": 2.01}, "notes_on_the_results": {"caution": ["At the charge +1, r²SCAN+rVV10 has another shape or spin than HSE06, and rev-vdW-DF2 starts from that."]}}, {"transition": "(0/-1)", "from_the_vacuum_eV": {"HSE06": -5.5, "screened hybrid": -5.5, "r²SCAN+rVV10": -5.46, "rev-vdW-DF2": -5.52, "r²SCAN+rVV10 with spin–orbit coupling": -5.45, "r²SCAN+rVV10 in the large cell": -5.45}, "above_the_valence_band_eV": {"HSE06": 0.88, "screened hybrid": 1.16, "r²SCAN+rVV10": 0.71, "rev-vdW-DF2": 0.64, "r²SCAN+rVV10 with spin–orbit coupling": 0.67, "r²SCAN+rVV10 in the large cell": 0.71}, "below_the_conduction_band_eV": {"HSE06": 1.34, "screened hybrid": 1.6, "r²SCAN+rVV10": 1.06, "rev-vdW-DF2": 1.09, "r²SCAN+rVV10 with spin–orbit coupling": 1.06, "r²SCAN+rVV10 in the large cell": 1.06}}], "agreement_of_the_methods": "HSE06, r²SCAN+rVV10 and rev-vdW-DF2 agree on the sign of the formation energy from the elements, and span 0.37 eV, or 28% of the largest. HSE06, screened hybrid, r²SCAN+rVV10 and rev-vdW-DF2 agree on its charge at mid-gap. From the vacuum, the 4 functionals' (+1/0) levels span 0.14 eV, or 6% of HSE06's gap. From the vacuum, the 4 functionals' (0/-1) levels span 0.06 eV, or 3% of HSE06's gap.", "states": [{"charge": 1, "method": "HSE06", "net_spin_μB": 2, "structure": "One V lies 0.12 Å sideways from a site of Mo, with 1 O at 1.95 Å, 5 S at 2.35 (×2) and 2.37 (×3) Å and 6 Mo at 2.97, 3.02, 3.11, 3.21, 3.24 and 3.28 Å. One O lies 0.57 Å inwards from a site of S, with 1 V at 1.95 Å and 2 Mo at 2.02 and 2.04 Å. The two sites are 2.38 Å apart. The V and the O are 1.95 Å apart.", "largest_moments_μB": ["V 0.86", "Mo 0.23", "Mo 0.22", "Mo 0.22", "Mo 0.16"], "Bader_charges_e": ["V +1.57", "O -1.10"], "one_electron_levels_in_the_gap_eV": {"HSE06": ["1.76: up, empty, 50% on Mo, 29% on V, 20% on S", "0.39: down, empty, 61% on Mo, 28% on S, 10% on V", "0.78: down, empty, 52% on Mo, 33% on S, 12% on V"], "r²SCAN+rVV10 with spin–orbit coupling": ["0.15 (×2): empty"]}, "charge_correction_eV": 0.72, "nearest_atoms": ["V -0.02 -0.84 -0.07", "O 0.02 0.84 0.92", "Mo 1.50 1.77 -0.10", "Mo -1.51 1.73 -0.10", "S 1.53 -1.79 1.46", "S -1.52 -1.80 1.47", "S 1.55 -1.84 -1.53", "S -1.55 -1.85 -1.55", "S 0.01 0.86 -1.74", "S 3.08 0.87 1.49", "S -1.54 3.53 1.49", "S -3.07 0.88 1.50", "S 1.54 3.54 1.49", "Mo -3.13 -0.93 -0.04", "Mo -1.59 -3.67 -0.01", "Mo 1.60 -3.68 -0.01", "Mo 3.18 -0.96 -0.03"], "next_states_found": [{"higher_by_eV": {"HSE06": 0.05}, "net_spin_μB": 0, "structure": "One V lies 0.14 Å sideways from a site of Mo, with 1 O at 1.90 Å, 5 S at 2.35 (×3) and 2.37 (×2) Å and 6 Mo at 2.95, 3.00, 3.13, 3.19, 3.26 and 3.28 Å. One O lies 0.59 Å inwards and 0.05 Å sideways from a site of S, with 1 V at 1.90 Å and 2 Mo at 2.04 Å. The two sites are 2.39 Å apart. The V and the O are 1.91 Å apart. Its moments are opposed (a broken-symmetry state), so this isn't a true gap between multiplets."}]}, {"charge": 0, "method": "HSE06", "net_spin_μB": 1, "structure": "One V lies 0.13 Å sideways from a site of Mo, with 1 O at 1.93 Å, 5 S at 2.36 (×3) and 2.37 (×2) Å and 6 Mo at 2.97 (×2), 3.15 (×2) and 3.26 (×2) Å. One O lies 0.57 Å inwards from a site of S, with 1 V at 1.93 Å and 2 Mo at 2.04 Å. The two sites are 2.39 Å apart. The V and the O are 1.94 Å apart.", "largest_moments_μB": ["V 0.53", "Mo 0.21", "Mo 0.21"], "Bader_charges_e": ["V +1.57", "O -1.10"], "one_electron_levels_in_the_gap_eV": {"HSE06": ["2.00: up, empty, 56% on Mo, 25% on V, 18% on S", "0.80: down, empty, 51% on Mo, 34% on S, 12% on V"], "r²SCAN+rVV10 with spin–orbit coupling": ["0.06: filled", "0.35: empty", "1.58: empty"]}, "nearest_atoms": ["V 0.00 -0.83 -0.08", "O 0.00 0.83 0.92", "Mo -1.51 1.73 -0.10", "Mo 1.51 1.73 -0.10", "S 1.52 -1.79 1.46", "S -1.52 -1.79 1.46", "S 0.00 0.84 -1.74", "S 1.54 -1.85 -1.54", "S -1.54 -1.84 -1.54", "S 3.07 0.87 1.50", "S -3.07 0.87 1.50", "S -1.54 3.52 1.49", "S 1.54 3.52 1.49", "Mo 3.14 -0.94 -0.04", "Mo -3.14 -0.94 -0.04", "Mo -1.59 -3.67 -0.01", "Mo 1.59 -3.67 -0.01"]}, {"charge": -1, "method": "HSE06", "net_spin_μB": 0, "structure": "One V lies 0.05 Å along the normal and 0.10 Å sideways from a site of Mo, with 1 O at 1.97 Å, 5 S at 2.34 Å and 6 Mo at 2.99 (×2), 3.13 (×2) and 3.21 (×2) Å. One O lies 0.56 Å inwards and 0.05 Å sideways from a site of S, with 1 V at 1.97 Å and 2 Mo at 2.04 Å. The two sites are 2.38 Å apart. The V and the O are 1.97 Å apart.", "Bader_charges_e": ["V +1.56", "O -1.10"], "one_electron_levels_in_the_gap_eV": {"HSE06": ["0.26: filled, 47% on Mo, 34% on S, 15% on V"], "r²SCAN+rVV10 with spin–orbit coupling": ["0.29 (×2): filled"]}, "charge_correction_eV": 0.78, "nearest_atoms": ["V 0.00 -0.84 -0.10", "O 0.00 0.84 0.93", "Mo -1.50 1.74 -0.10", "Mo 1.50 1.74 -0.10", "S -1.49 -1.75 1.46", "S 1.49 -1.75 1.46", "S 1.52 -1.82 -1.57", "S -1.52 -1.82 -1.57", "S 0.00 0.84 -1.73", "S -1.54 3.54 1.50", "S 1.54 3.54 1.50", "S 3.07 0.89 1.50", "S -3.07 0.89 1.50", "Mo 1.56 -3.65 -0.02", "Mo -1.56 -3.65 -0.02", "Mo 3.13 -0.92 -0.05", "Mo -3.13 -0.92 -0.05"]}], "run_times": ["r²SCAN+rVV10 single point in our DFT code (48 atoms): 16 s on 4 vCPUs (AMD EPYC).", "r²SCAN+rVV10 rough relaxations of the search, up to eight in turn, in our DFT code, 16 runs (48 atoms): 55 to 1,475 s each on 4 vCPUs (AMD EPYC, Intel Xeon).", "relaxations with a learned potential, and not DFT (48 atoms): 13 s on one shared H100.", "relaxations with the learned potential PET-MAD, and not DFT (48 atoms): 166 s on 16 vCPUs (AMD EPYC).", "r²SCAN+rVV10 single point in our DFT code, 5 runs (108 atoms): 28 to 112 s each on 16 vCPUs (AMD EPYC, Intel Xeon).", "r²SCAN+rVV10 relaxation in our DFT code, 6 runs (108 atoms): 92 to 267 s each on 16 vCPUs (AMD EPYC, Intel Xeon).", "HSE06 single point in our DFT code (108 atoms): 13 s on one H200.", "HSE06 relaxation in our DFT code, 6 runs (108 atoms): 17 to 29 s each on one H100.", "HSE06 search for a lower electronic state in our DFT code, 3 runs (108 atoms): 52 to 68 s each on one H100.", "r²SCAN+rVV10 search for a lower electronic state in our DFT code, 3 runs (108 atoms): 230 to 945 s each on 16 vCPUs (AMD EPYC, Intel Xeon).", "screened hybrid single point in our DFT code (108 atoms): 24 s on one H200.", "screened hybrid single point with a search for a lower electronic state in our DFT code, 3 runs (108 atoms): 42 to 107 s each on one H100.", "rev-vdW-DF2 single point in our DFT code (108 atoms): 30 s on 16 vCPUs (AMD EPYC).", "rev-vdW-DF2 relaxation with a search for a lower electronic state in our DFT code, 3 runs (108 atoms): 86 to 244 s each on 16 vCPUs (AMD EPYC, Intel Xeon).", "r²SCAN+rVV10 spin–orbit single point in our DFT code (108 atoms): 11 s on one H200.", "r²SCAN+rVV10 spin–orbit single point with a search for a lower electronic state in our DFT code, 3 runs (108 atoms): 22 to 32 s each on one H100.", "r²SCAN+rVV10 single point in our DFT code (243 atoms): 13 s on one H100.", "r²SCAN+rVV10 relaxation in our DFT code, 3 runs (243 atoms): 18 to 30 s each on one H100."]}